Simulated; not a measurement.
{"formula": "Cu2SnSe2S", "space_group": "Cmc2_1", "property": "band gap", "method": {"name": "HSE06, without phonons or spin–orbit coupling, but for the values that name the coupling", "program": "dft", "known_error": "In our tests on 80 compounds of Cu or Ag, HSE06 missed the measured gap by 0.35 eV on average, and was usually too narrow."}, "notes": ["The change that spin–orbit coupling makes to the gap is from HSE06 made self-consistent with it.", "The remaining notes are on the crystal's structure and ground state.", "r²SCAN puts Cu's and Ag's filled d levels too high, so such a compound's gap is typically 0.6 to 1.1 eV too narrow, and can close."], "values": {"band_gap_eV": 0.44, "gap_type": "direct", "valence_top_at": "Γ", "conduction_bottom_at": "Γ", "least_direct_gap_eV": 0.44, "band_gap_with_spin_orbit_eV": 0.43, "least_direct_gap_with_spin_orbit_eV": 0.43}, "structure": {"cell": {"a": 11.882, "b": 6.837, "c": 6.547}, "sites": [["Cu", "8b", 0.159, 0.1734, 0], ["Sn", "4a", 0, 0.3231, 0.5046], ["Se", "8b", 0.1769, 0.1563, 0.6335], ["S", "4a", 0, 0.3218, 0.115]], "relaxed_in": "r²SCAN", "starting_structure": "a calculated one from the Alexandria database"}, "ground_state": {"method": "r²SCAN", "program": "dft", "energy_above_hull_meV_per_atom": 40, "band_gap_eV": 0.0, "band_gap_with_spin_orbit_eV": 0.0, "magnetic_order": "none"}, "run_times": {"this_property": ["HSE06 single point with band energies, 6 runs (12 atoms): from 40 s (3×3×3 k-mesh, bands at 5 k-points) to 59 s (64 k-points, bands at 4 k-points) on 16 vCPUs (AMD EPYC), summing to 4.5 min.", "HSE06 single point, 3 runs (12 atoms): from 33 s (3×3×3 k-mesh) to 1.7 min (64 k-points) on 16 vCPUs (AMD EPYC), summing to 3.0 min.", "HSE06+SOC single point (12 atoms, 36 k-points): 2.2 min on 16 vCPUs (AMD EPYC).", "HSE06+SOC single point with band energies (12 atoms, 36 k-points, bands at 5 k-points): 4.5 min on 32 vCPUs (AMD EPYC).", "Together these used 5.0 vCPU-hours."]}}